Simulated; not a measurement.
{"formula": "BaNiO2", "space_group": "Cmcm", "property": "point defect", "of": {"defect": "Ba vacancy"}, "method": {"name": "r²SCAN supercell at one k-point, searched from several starting structures in PBEsol, corrected for its size, and set against HSE06's band edges", "program": "VASP 6.6.1, with our DFT code for the band edges and the permittivity, and pydefect 0.10.1 for the correction", "known_error": "This sort of defect wasn't checked systematically, but donors' levels deeper than 0.1 eV were 0.4 eV from measured ones on average, and anion vacancies' 0.6 eV; formation energies were 0.5 eV off for Schottky and Frenkel pairs, nearly all in halides, and a like calculation of neutral oxygen vacancies was 0.8 eV off."}, "notes": ["Charges from +2 to −2 were calculated, in a supercell of 48 atoms whose images lie 9.5 Å apart. There, at one mean-value k-point, away from Γ, VASP relaxed 16 defect structures with PBEsol, and then, with r²SCAN, the best at each charge that the defect held. A relaxation stops, often at its first step in the second functional, once it is predicted to gain under 4 meV more in the first or 8 meV in the second, and that gain is counted. One that runs out of steps may have up to 50 meV left. The size correction (after Kumagai and Oba) uses a static permittivity of 11 to 74 by axis.", "At a charge of 0 or above, the vacancy's holes can bond the anions around it in many ways. So further starting structures brought those anions together, or moved one towards the empty site. The most promising new structures, if any, were also relaxed in r²SCAN, and count where it finds them clearly lower. A still lower one isn't ruled out."], "caution": "Some of these results are doubtful; see the notes after them.", "structure": {"cell": {"a": 5.707, "b": 9.254, "c": 4.75}, "sites": [["Ba", "4c", 0, 0.3449, 0.25], ["Ni", "4a", 0, 0, 0], ["O", "8g", 0.2192, 0.0795, 0.25]], "relaxed_in": "r²SCAN", "starting_structure": "a calculated one from the Materials Project"}, "values": {"host_band_gap_eV": 2.68, "stable_charges": [-1, -2], "further_charges_may_be_stable": true, "transition_levels": [{"charges": "-1/-2", "above_valence_band_eV": null, "below_conduction_band_eV": null}], "formation_energy_with_fermi_level_at_valence_band_top_eV": {"-1": null, "-2": 3.08}, "formation_energy_with_fermi_level_in_mid_gap_eV": 0.4, "growth_for_these_energies": {"favours_the_defect": "most", "chemical_potentials_from_elements_at_0_K_eV": {"Ba": -4.38}, "in_equilibrium_with": ["solid NiO from the Materials Project", "solid BaNiO₃ from the Materials Project"]}, "opposite_growth": {"chemical_potentials_from_elements_at_0_K_eV": {"Ba": -2.79}, "in_equilibrium_with": ["elemental Ni", "solid BaO from the Materials Project"], "adds_to_formation_energy_eV": 1.59}}, "ground_state": {"method": "r²SCAN", "program": "our DFT code", "energy_above_hull_meV_per_atom": 0, "magnetic_order": "none"}, "notes_on_the_results": {"notes": ["Aligned by the mean electrostatic potential, HSE06's valence-band top lies 1.36 eV below r²SCAN's, and its conduction-band bottom 0.50 eV above r²SCAN's, whose gap is 0.82 eV with the supercell's settings. Unless it is said below, a deep level stays put while those edges move, so its depth changes by that edge's shift.", "The level (−1/−2) isn't settled: at a charge of −1, not every starting structure settled in the search for a distortion that traps its hole. It isn't known whether the defect can turn positive.", "At a charge of −2, its 8 nearest O (at first 2.70 to 2.95 Å away) move about 0.1 Å outwards.", "These further numbers aren't settled. With a calculated band mass of 1.3 free-electron masses, a hydrogen-like model would bind the hole at a charge of −1 by roughly 0.14 eV.", "Whether a charge more positive than −1 is stable isn't known, since that turns on an energy that this method can't give.", "These numbers aren't settled, and are only for information. With the Fermi level at the valence-band top, the formation energy came out at 2.90 eV or less at a charge of 0 and 2.94 eV or less at −1. A bound isn't a run's energy, but that of the next charge with a weakly bound carrier added.", "O₂ is taken as no richer than at 1000 K and 1 bar, and all else is at 0 K. With the Fermi level less than 1.14 eV below the conduction-band bottom its energy is below zero, so it would form until it had pushed the Fermi level back.", "The host's Ni may turn high-spin beside a defect, which wasn't sought, so lower states may have been missed. In such a compound of Ni, HSE06's gap may be too wide as well as too narrow, and the levels' depths err with it. The edges' error also passes into the formation energies of charged states, and of those with a shallow or localised carrier.", "The remaining notes are on the crystal's structure and ground state.", "At its size, the gap in r²SCAN is typically 20 to 40% too narrow, by our tests, and can be under half the real one."]}, "run_times": {"this_property": ["Our DFT code, r²SCAN single point (8 atoms, 72 k-points): 6 s on 4 vCPUs (AMD EPYC).", "Our DFT code, HSE06 single point with band energies (8 atoms, 126 k-points, bands at 5 k-points): 72 s on 16 vCPUs (AMD EPYC).", "Our DFT code, r²SCAN single point with band energies (8 atoms, 180 k-points, bands at 4 k-points): 7 s on 4 vCPUs (AMD EPYC).", "Our DFT code, r²SCAN DFPT Γ-point phonons, permittivity and Born charges with their ground state (8 atoms, 216 k-points, further k-points of its own for the field's response): 41 s on 16 vCPUs (AMD EPYC).", "Our DFT code, r²SCAN DFPT Γ-point phonons with their ground state (8 atoms, 756 k-points): 35 s on 16 vCPUs (AMD EPYC).", "pydefect, finite-size charge corrections, 7 runs: 2 to 4 s each on 4 vCPUs (AMD EPYC), summing to 18 s.", "Its runs, timed or not, include those on the perfect crystal, and any on an element, but not those behind its hull of competing phases."]}}